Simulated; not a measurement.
{"formula": "C5H7Cl3O", "space_group": "P2_1/c", "property": "Bader charges", "method": {"name": "r²SCAN+rVV10, with Bader's analysis of the density", "program": "our DFT code", "known_error": "In our tests on over 100 crystals, our DFT code's and VASP's mean charges of an element differed by 0.01 e in the median, and by about 0.3 e at most, in perchlorates, where our DFT code's match a calculation with all the electrons."}, "notes": ["Sites are numbered by element in the order of the structure's list, and are given only where an element's atoms differ by 0.05 e or more.", "A Bader charge is not an oxidation state: in a salt it's usually smaller, and in an alloy it also counts how the atoms share the space.", "Our own script averages the atoms' charges, and gives any maximum of the density on a bond between two like atoms of a non-metal or metalloid to those atoms.", "The remaining notes are on the crystal's structure and ground state.", "In a crystal of molecules, the gap in r²SCAN+rVV10 was typically 35 to 45% narrower than by G₀W₀ in our tests."], "structure": {"cell": {"a": 6.49, "b": 7.942, "c": 15.079, "beta": 103.04}, "sites": [["C", "4e", 0.0032, 0.0069, 0.1533], ["C", "4e", 0.1165, 0.1628, 0.8495], ["C", "4e", 0.1551, 0.5552, 0.4331], ["C", "4e", 0.297, 0.0944, 0.9268], ["C", "4e", 0.3964, 0.5515, 0.1209], ["H", "4e", -0.0136, 0.0871, 0.2102], ["H", "4e", 0.0326, 0.2667, 0.8724], ["H", "4e", 0.1637, 0.1968, 0.787], ["H", "4e", 0.1691, 0.0053, 0.1495], ["H", "4e", 0.3463, 0.1692, 0.9887], ["H", "4e", 0.365, 0.6488, 0.069], ["H", "4e", 0.4381, 0.0562, 0.9034], ["O", "4e", 0.1587, 0.6646, 0.4892], ["Cl", "4e", 0.1835, 0.0925, 0.5977], ["Cl", "4e", 0.3636, 0.5507, 0.8846], ["Cl", "4e", 0.4178, 0.652, 0.2278]], "relaxed_in": "r²SCAN+rVV10", "starting_structure": "a measured one from the Crystallography Open Database"}, "values": {"mean_charges_e": {"C": 0.25, "H": 0.07, "O": -1.23, "Cl": -0.18}, "charges_of_unlike_sites_e": {"C1": -0.07, "C2": 0.0, "C3": 1.06, "C4": -0.08, "C5": 0.35, "H1": 0.06, "H2": 0.04, "H3": 0.03, "H4": 0.06, "H5": 0.06, "H6": 0.21, "H7": 0.06}, "mean_basin_volumes_Å3": {"C": 8.5, "H": 6.3, "O": 17.3, "Cl": 28.5}}, "ground_state": {"method": "r²SCAN+rVV10", "program": "our DFT code", "energy_above_hull_meV_per_atom": 261, "magnetic_order": "none"}, "notes_on_the_results": {"notes": ["The remaining notes are on the crystal's structure and ground state.", "Its volume ends 9% smaller than in the measured structure from which it began. The calculation leaves out thermal and zero-point expansion."]}, "run_times": {"this_property": ["Our DFT code, r²SCAN+rVV10 single point with Bader charges (64 atoms, 60 k-points): 59 s on 16 vCPUs (Intel Xeon)."]}}